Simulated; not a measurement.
{"formula": "Cd3ZnSe4", "space_group": "P-43m", "property": "point defect", "of": {"defect": "interstitial Cd"}, "method": {"name": "r²SCAN+rVV10 supercell at one k-point, searched from several starting structures in PBEsol, corrected for its size, and set against HSE06's band edges", "program": "VASP 6.6.1, with our DFT code for the band edges and the permittivity, and pydefect 0.10.1 for the correction", "known_error": "This sort of defect wasn't checked systematically, but donors' levels deeper than 0.1 eV were 0.4 eV from measured ones on average, and anion vacancies' 0.6 eV; formation energies were 0.5 eV off for Schottky and Frenkel pairs, nearly all in halides, and a like calculation of neutral oxygen vacancies was 0.8 eV off."}, "notes": ["Charges from +2 to 0 were calculated, in a supercell of 48 atoms whose images lie 10.4 Å apart. There, at one mean-value k-point, away from Γ, VASP relaxed 16 defect structures with PBEsol, and then, with r²SCAN+rVV10, the best at each charge that the defect held. A relaxation stops, often at its first step in the second functional, once it is predicted to gain under 4 meV more in the first or 8 meV in the second, and that gain is counted. One that runs out of steps may have up to 50 meV left. The size correction (after Kumagai and Oba) uses a static permittivity of 9.8.", "Only its likeliest places were calculated, so a lower one may have been missed. Only the nearest neighbours are listed, so longer bonds may be left out.", "The remaining notes are on the crystal's structure and ground state.", "The gap in r²SCAN+rVV10 is typically 20 to 30% too narrow, by our tests."], "structure": {"cell": {"a": 5.984}, "sites": [["Cd", "3c", 0, 0.5, 0.5], ["Zn", "1a", 0, 0, 0], ["Se", "4e", 0.2376, 0.2376, 0.2376]], "relaxed_in": "r²SCAN+rVV10", "starting_structure": "a calculated one from the Materials Project"}, "values": {"host_band_gap_eV": 1.7, "stable_charges": [2, 1, 0], "further_charges_may_be_stable": true, "transition_levels": [{"charges": "+2/+1", "above_valence_band_eV": 1.63, "below_conduction_band_eV": 0.06, "kind": "shallow donor"}, {"charges": "+1/0", "above_valence_band_eV": 1.68, "below_conduction_band_eV": 0.02, "kind": "shallow donor"}], "formation_energy_with_fermi_level_at_valence_band_top_eV": {"+2": -1.12, "+1": 0.51, "0": 2.19}, "formation_energy_with_fermi_level_in_mid_gap_eV": 0.57, "growth_for_these_energies": {"favours_the_defect": "most", "chemical_potentials_from_elements_at_0_K_eV": {"Cd": 0.0}, "in_equilibrium_with": ["the phases into which the crystal would decompose, in its place", "elemental Cd"]}, "opposite_growth": {"chemical_potentials_from_elements_at_0_K_eV": {"Cd": -1.45}, "in_equilibrium_with": ["the phases into which the crystal would decompose, in its place", "elemental Se", "solid ZnSe from the Materials Project"], "adds_to_formation_energy_eV": 1.45}}, "ground_state": {"method": "r²SCAN+rVV10", "program": "our DFT code", "energy_above_hull_meV_per_atom": 9, "magnetic_order": "none"}, "notes_on_the_results": {"notes": ["Aligned by the mean electrostatic potential, HSE06's valence-band top lies 0.28 eV below r²SCAN+rVV10's, and its conduction-band bottom 0.25 eV above r²SCAN+rVV10's, whose gap is 1.16 eV with the supercell's settings. Unless it is said below, a deep level stays put while those edges move, so its depth changes by that edge's shift.", "The level (+2/+1) is shallow: no deeper state of its electron was found by a search that began in PBEsol, and a hydrogen-like model with a calculated band mass of 0.12 free-electron masses binds it by roughly 0.065 eV. The level (+1/0) is shallow: no deeper state of its electron was found by a search that began in PBEsol, and a hydrogen-like model with a calculated band mass of 0.12 free-electron masses binds it by roughly 0.016 eV.", "At a charge of +2, it has 4 Se at 2.57 to 2.72 Å, and one Zn atom has moved 3.0 Å away from it.", "At a charge of 0 it or the atoms near it can rearrange, but the best such structure that was found misses being stable by 0.15 eV where it comes nearest: it has 4 Se at 2.95 Å and 6 Cd at 2.97 to 3.03 Å.", "These energies put the crystal 9 meV per atom above its competing phases of other formulas, which is within the functional's error, so it is taken as level with them, which narrows the chemical potentials' range or fixes them.", "No run was made at a negative charge, since the search stops where PBEsol shows no level of the defect's own for more electrons, so such a state isn't ruled out. At charges of +2 and 0, six of the structures began with this Cd exchanged with a nearby Zn, or in a further void, between cations. Low-lying results were relaxed at neighbouring charges too. The promising ones were relaxed with r²SCAN+rVV10 too, and were to count only where they lay over 0.05 eV below the best other structure. In VASP's runs with r²SCAN+rVV10, those led to a lower structure than the rest of the search did, by 0.26 eV at +2. At +2 this Cd has taken the place of one Zn, and lies 0.21 Å from that site. So the defect is there really Cd on Zn's site, with an interstitial Zn 3.19 Å away. At +2 that Zn has 4 Se at 2.50 Å. No barrier between the forms was calculated, so a higher one may persist, with other levels. With a shallow or a trapped carrier, the defect keeps the form that it has at the charge which binds that carrier. The distortions that might trap a carrier at +2 were sought only on the Cd and the atoms nearest it, which needn't include the displaced Zn. Once this Cd has the site of one Zn, and that atom lies about 4.7 Å away or more, the two are taken as separate defects, and aren't counted here. Those may together cost less.", "Where this defect's charge is +2, an atom has left its site, or a carrier lies some way off, so the defect has no clear centre. The size correction's point charge is then put at whichever of several places, among the defect's parts, makes the correction largest. One point charge describes so extended a defect only roughly, so that energy and its levels are less sure.", "With the Fermi level less than 0.56 eV above the valence-band top its energy is below zero, so it would form until it had pushed the Fermi level back."]}, "run_times": {"this_property": ["Our DFT code, r²SCAN single point, 2 runs (8 atoms): 8 s (54 k-points) and 8 s (256 k-points) on 4 vCPUs (AMD EPYC).", "Our DFT code, r²SCAN single point with band energies, 3 runs (8 atoms): from 5 s (5×5×5 k-mesh, bands at 4 k-points) to 9 s (54 k-points, bands at 19 k-points) on 4 vCPUs (AMD EPYC), summing to 21 s.", "Our DFT code, HSE06 single point (8 atoms, 5×5×5 k-mesh): 32 s on 16 vCPUs (AMD EPYC).", "Our DFT code, r²SCAN DFPT Γ-point phonons, permittivity and Born charges with their ground state (8 atoms, 108 k-points, 500-point k-mesh for the density and further k-points of its own for the field's response): 44 s on 16 vCPUs (AMD EPYC).", "pydefect, finite-size charge corrections, 13 runs: 2 to 3 s each on 4 vCPUs, summing to 37 s.", "Its runs, timed or not, include those on the perfect crystal, and any on an element, but not those behind its hull of competing phases."]}}